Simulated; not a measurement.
{"material": "amorphous Hf₅₂Lu₄₈ oxide", "family": "amorphous high-κ oxides", "design": {"base": "Hf", "second": "Lu", "second_percent": 48, "third": null, "third_percent": 0, "fourth": null, "fourth_percent": 0, "nitrogen": 0}, "nominal_atomic_percent": {"Hf": 18.84, "Lu": 17.39, "O": 63.77}, "method": "One cell of this glass, which learned potentials quenched from the melt and DFT then relaxed. One cell's values scatter about the glass's. Springs kept the hot anions from pairing. So fast a quench leaves more disorder than a real glass has, and the composition may really crystallise or unmix. VASP then calculated the cells in r²SCAN+rVV10 at one k-point, without spin. A cell counts as relaxed if no force is over 0.15 eV/Å. A learned potential proposes how the ions follow a strain or a field, and directions in which it slides are pinned. That can leave one cell's modulus a fifth too high. The moduli are Voigt's averages, an upper bound. Neighbours are counted within 1.32 times the cation's usual distance to its three nearest anions, and their means are over the cations. The mean bond length averages each kind of bond's median. The formation energy is from the elements' crystals and molecules, whose runs had their own cutoff and k-meshes, with no correction. The electrons' responses are plain r²SCAN's. The spectrum is of independent electrons on a finer mesh, with the empty bands raised by HSE06's shift. Tauc's line is fitted where α is 30,000 to 200,000 per cm, and no gap is given where it ends well below the cells' lowest transitions. The index is at 633 nm, from ε∞ in a finite field, with that spectrum's dispersion.", "check_against_measurements": {"summary": "Against measurements on dense films and bulk glasses of oxides and oxynitrides, this method's mean error, and its root-mean-square error in a change, were: density 1% low and 5% (45 cases); Young's modulus 18% low and 21% (29 cases); index 1% high and 3% (34 cases); dielectric constant κ 3% low and 37% (76 cases); Tauc gap 13% low and 23% (31 cases, and 1 with no value). Over amorphous materials of all sorts, they were 1% high and 2% for 50 bond lengths, and 1% high and 13% for 53 coordination numbers. No formation energy or thermal conductivity was compared.", "properties": {"density": {"bar": "met", "least_change_taken_as_resolved": "12%"}, "Young's modulus": {"bar": "missed, with an error in a change of 21% (23% among films), against a bar of 11% and 64% for predicting no change", "least_change_taken_as_resolved": "26%"}, "refractive index": {"bar": "missed, with an error in a change of 4.1% among films, against a bar of 3.5% and 19% for predicting no change", "least_change_taken_as_resolved": "7%"}, "dielectric constant κ": {"bar": "missed, with an error in a change of 37% (45% among films), against a bar of 15% and 90% for predicting no change", "least_change_taken_as_resolved": "57%"}, "Tauc gap": {"bar": "missed, with an error in a change of 23%, against a bar of 9% and 39% for predicting no change", "least_change_taken_as_resolved": "26%"}, "mean bond length": {"bar": "missed, with an error in a change of 2.7% among films, against a bar of 2% and 22% for predicting no change", "least_change_taken_as_resolved": "4%"}, "mean coordination number": {"bar": "missed, with an error in a change of 13% (15% among films), against a bar of 10% and 69% for predicting no change", "least_change_taken_as_resolved": "17%"}}}, "atoms_in_the_cell": {"Hf": 19, "Lu": 18, "O": 65}, "density_g_per_cm3": 9.113, "youngs_modulus_gpa": 116.978, "mean_coordination": 6.108, "mean_bond_length_angstrom": 2.161, "formation_energy_ev_per_atom": -3.745, "bulk_modulus_gpa": 125.92, "shear_modulus_gpa": 43.481, "failures": [], "structure_from_the_learned_potential": {"cubic_cell_side_angstrom": 11.147, "positions_angstrom": {"Hf": [[3.429, 3.386, 0.251], [5.432, 9.665, 9.08], [3.883, 8.662, 0.896], [11.089, 8.462, 0.935], [0.249, 4.235, 10.323], [10.942, 11.036, 6.793], [1.555, 0.46, 0.933], [6.805, 10.738, 0.546], [7.407, 5.473, 4.407], [8.338, 0.95, 8.364], [7.317, 2.256, 2.783], [6.828, 0.511, 5.721], [10.41, 7.59, 4.098], [1.847, 9.49, 3.792], [9.131, 2.939, 5.472], [9.99, 9.618, 9.624], [0.971, 3.467, 6.517], [11.056, 7.071, 7.933], [3.101, 0.269, 6.118]], "Lu": [[9.86, 1.428, 11.1], [4.365, 3.115, 5.405], [7.344, 4.165, 10.697], [5.377, 1.958, 8.562], [5.033, 8.448, 6.162], [1.776, 1.536, 9.031], [9.501, 4.93, 1.902], [9.733, 11.038, 2.991], [7.028, 8.744, 3.263], [1.488, 2.932, 3.224], [4.399, 0.549, 2.771], [8.291, 8.546, 6.524], [2.351, 6.309, 5.929], [7.782, 7.305, 10.19], [6.228, 5.509, 7.281], [2.144, 9.281, 8.831], [1.936, 5.928, 1.652], [5.307, 5.174, 2.119]], "O": [[10.139, 7.39, 6.097], [4.007, 9.842, 7.541], [8.98, 8.974, 4.31], [0.447, 4.246, 1.807], [2.5, 2.164, 6.902], [4.379, 6.485, 6.391], [0.453, 1.092, 2.581], [1.477, 7.569, 4.326], [6.625, 11.135, 7.9], [5.903, 1.476, 4.158], [1.831, 7.527, 7.624], [10.738, 5.866, 9.5], [6.407, 8.894, 10.766], [3.557, 9.747, 4.856], [8.085, 4.574, 6.147], [9.061, 8.086, 8.58], [3.093, 1.431, 4.362], [2.166, 10.927, 10.313], [0.844, 2.089, 10.978], [6.985, 7.007, 5.672], [10.529, 1.905, 6.705], [6.53, 9.728, 5.173], [3.243, 4.288, 2.256], [6.933, 5.612, 9.199], [2.121, 4.87, 10.919], [5.455, 0.173, 10.198], [5.203, 3.68, 7.287], [2.756, 10.284, 2.125], [10.359, 0.507, 8.935], [2.459, 4.227, 5.192], [6.38, 8.336, 7.862], [10.928, 6.783, 2.013], [11.054, 9.32, 7.818], [0.666, 3.343, 8.615], [6.039, 1.221, 1.537], [3.063, 1.759, 1.503], [4.906, 1.097, 6.466], [6.552, 6.717, 2.981], [11.124, 9.285, 2.883], [9.593, 3.552, 11.0], [8.499, 1.149, 4.414], [8.355, 11.006, 10.246], [5.159, 4.204, 0.11], [8.896, 10.693, 6.75], [4.104, 6.854, 1.522], [1.944, 8.107, 1.176], [8.291, 5.888, 0.456], [5.35, 9.747, 1.971], [0.489, 8.495, 10.075], [11.073, 3.355, 4.767], [0.915, 10.649, 5.13], [8.779, 1.416, 1.717], [7.729, 2.031, 6.744], [9.31, 8.495, 0.042], [10.848, 10.616, 0.521], [7.394, 2.341, 9.442], [5.724, 4.311, 4.152], [8.565, 3.697, 3.701], [9.159, 6.165, 3.674], [7.145, 3.914, 1.722], [3.859, 8.692, 10.052], [0.619, 5.398, 6.856], [8.056, 10.065, 2.016], [1.714, 11.073, 7.595], [3.596, 2.373, 9.67]]}}, "structure_relaxed_by_dft": {"cubic_cell_side_angstrom": 11.137, "positions_angstrom": {"Hf": [[3.404, 3.342, 0.248], [5.451, 9.675, 9.079], [3.9, 8.629, 0.871], [11.088, 8.395, 0.871], [0.259, 4.213, 10.325], [10.88, 11.051, 6.756], [1.629, 0.409, 0.902], [6.831, 10.708, 0.559], [7.38, 5.511, 4.4], [8.358, 1.009, 8.387], [7.353, 2.237, 2.818], [6.85, 0.535, 5.765], [10.403, 7.596, 4.078], [1.78, 9.533, 3.779], [9.089, 2.992, 5.526], [9.994, 9.626, 9.598], [0.956, 3.465, 6.524], [11.02, 7.077, 7.944], [3.16, 0.291, 6.151]], "Lu": [[9.926, 1.387, 0.029], [4.358, 3.126, 5.402], [7.343, 4.147, 10.71], [5.385, 1.994, 8.58], [5.029, 8.479, 6.138], [1.748, 1.495, 8.988], [9.499, 4.887, 1.915], [9.765, 11.007, 3.117], [7.048, 8.732, 3.268], [1.496, 2.902, 3.235], [4.44, 0.508, 2.797], [8.319, 8.553, 6.525], [2.312, 6.311, 5.881], [7.773, 7.293, 10.176], [6.187, 5.551, 7.281], [2.179, 9.241, 8.794], [1.944, 5.922, 1.653], [5.282, 5.136, 2.133]], "O": [[10.138, 7.349, 6.064], [4.034, 9.888, 7.55], [9.016, 9.027, 4.336], [0.455, 4.19, 1.801], [2.487, 2.152, 6.893], [4.34, 6.517, 6.354], [0.513, 1.003, 2.54], [1.472, 7.584, 4.266], [6.633, 0.031, 7.936], [5.906, 1.523, 4.192], [1.794, 7.561, 7.536], [10.726, 5.836, 9.502], [6.401, 8.883, 10.776], [3.464, 9.749, 4.891], [8.041, 4.647, 6.176], [9.059, 8.036, 8.561], [3.084, 1.381, 4.366], [2.208, 10.884, 10.255], [0.92, 2.081, 10.986], [6.944, 7.086, 5.622], [10.46, 1.946, 6.765], [6.491, 9.783, 5.133], [3.224, 4.232, 2.271], [6.873, 5.599, 9.22], [2.128, 4.856, 10.91], [5.463, 0.172, 10.233], [5.165, 3.719, 7.287], [2.78, 10.204, 2.112], [10.381, 0.519, 8.931], [2.421, 4.204, 5.168], [6.392, 8.349, 7.855], [10.948, 6.731, 1.985], [10.945, 9.33, 7.741], [0.677, 3.334, 8.615], [6.102, 1.187, 1.579], [3.136, 1.691, 1.485], [4.925, 1.135, 6.5], [6.509, 6.71, 2.96], [11.108, 9.225, 2.792], [9.597, 3.516, 11.003], [8.49, 1.193, 4.476], [8.38, 11.03, 10.266], [5.149, 4.14, 0.131], [8.818, 10.74, 6.742], [4.082, 6.833, 1.547], [1.953, 8.073, 1.007], [8.308, 5.876, 0.46], [5.368, 9.705, 1.991], [0.461, 8.415, 9.943], [11.046, 3.3, 4.768], [0.604, 10.619, 4.992], [8.874, 1.443, 1.819], [7.693, 2.095, 6.787], [9.294, 8.507, 0.02], [10.933, 10.542, 0.417], [7.378, 2.358, 9.465], [5.69, 4.365, 4.188], [8.534, 3.744, 3.754], [9.095, 6.242, 3.615], [7.155, 3.905, 1.758], [3.891, 8.648, 10.012], [0.597, 5.384, 6.866], [8.094, 10.081, 2.033], [1.681, 11.013, 7.497], [3.567, 2.352, 9.654]]}}, "run_times": ["melt and quench on the learned potential PET-MAD-S 1.6 (with VASP's single points, to correct its pressure), 6 runs (97 to 102 atoms): 7,637 to 10,119 s each on 4 vCPUs (AMD EPYC).", "r²SCAN+rVV10 relaxation in VASP, 6 runs (97 to 102 atoms): 1,238 to 6,608 s each on 16 vCPUs (AMD EPYC, Intel Xeon).", "r²SCAN response to a field in VASP, 4 runs (97 to 102 atoms): 4,229 to 5,695 s each on 16 vCPUs (AMD EPYC).", "r²SCAN+rVV10 force constants in VASP, 4 runs (97 to 102 atoms): 973 to 2,011 s each on 16 vCPUs (AMD EPYC, Intel Xeon).", "r²SCAN+rVV10 elastic constants in VASP, 6 runs (97 to 102 atoms): 1,584 to 3,689 s each on 16 vCPUs (AMD EPYC, Intel Xeon).", "HSE06 levels in VASP, 4 runs (97 to 102 atoms): 506 to 775 s each on 16 vCPUs (AMD EPYC).", "r²SCAN optical spectrum in VASP, 4 runs (97 to 102 atoms): 1,312 to 2,036 s each on 16 vCPUs (AMD EPYC, Intel Xeon)."]}